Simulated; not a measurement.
{"formula": "Sc2Ru3Ga3", "space_group": "Pmmm", "property": "Bader charges", "method": {"name": "r²SCAN, with Bader's analysis of the density", "program": "our DFT code", "known_error": "In our tests on over 100 crystals, our DFT code's and VASP's mean charges of an element differed by 0.01 e in the median, and by about 0.3 e at most, in perchlorates, where our DFT code's match a calculation with all the electrons."}, "notes": ["Sites are numbered by element in the order of the structure's list, and are given only where an element's atoms differ by 0.05 e or more.", "A Bader charge is not an oxidation state: in a salt it's usually smaller, and in an alloy it also counts how the atoms share the space.", "Our own script averages the atoms' charges, and gives any maximum of the density on a bond between two like atoms of a non-metal or metalloid to those atoms.", "Electrons between the atoms, as in an electride, count as an atom's unless the density has a maximum there."], "structure": {"cell": {"a": 4.267, "b": 4.309, "c": 6.66}, "sites": [["Sc", "2q", 0, 0, 0.2376], ["Ru", "1b", 0.5, 0, 0], ["Ru", "1e", 0, 0.5, 0], ["Ru", "1g", 0, 0.5, 0.5], ["Ga", "1d", 0.5, 0, 0.5], ["Ga", "2t", 0.5, 0.5, 0.227]], "relaxed_in": "r²SCAN", "starting_structure": "a calculated one from the Alexandria database"}, "values": {"mean_charges_e": {"Sc": 1.49, "Ru": -0.96, "Ga": -0.04}, "charges_of_unlike_sites_e": {"Ru1": -1.04, "Ru2": -0.89, "Ru3": -0.95, "Ga1": -0.34, "Ga2": 0.11}, "mean_basin_volumes_Å3": {"Sc": 9.6, "Ru": 19.3, "Ga": 15.1}}, "ground_state": {"method": "r²SCAN", "program": "our DFT code", "energy_above_hull_meV_per_atom": 100, "magnetic_order": "none"}, "run_times": {"this_property": ["Our DFT code, r²SCAN single point with Bader charges (8 atoms, 756 k-points): 38 s on 4 vCPUs (Intel Xeon)."]}}